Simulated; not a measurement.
{"series": "HF* → F* + H* on NbSi₂(10-12)", "what_changes": "the layer that covers the face", "about": "These values are gathered from the members' own records, and the series may have further members that aren't given here. A pair of members is compared in the methods that have both. The methods disagree on it if two put it in opposite orders, each by more than any stated margin, and it's otherwise too close to tell if one is within that margin. Signs are counted likewise. A percentage is null where the mean size is within the margin. Agreement between methods doesn't show that they're right.", "quantities": [{"quantity": "the top above the free molecule, in eV", "methods_and_checks": ["Plane-wave PAW DFT. rev-vdW-DF2 made the structures and vibrations, from starts that learned potentials proposed, and r²SCAN+rVV10, optB88-vdW and RPBE are single points on those structures. optB88-vdW is close kin to rev-vdW-DF2, so their agreement shows little. RPBE has no dispersion, so it binds large fragments too weakly, to the slab and to each other. A star marks what is adsorbed. Energies are electronic, with no zero-point energy unless they say so. PET-MAD ran with D3 dispersion. A covered cell keeps its whole layer, and no barrier to getting through that is counted. Against 15 barriers of small molecules on Ru, Rh, Ir and NiAl, derived from measurements (three are those of functionals that match molecular beams, one of them RPBE), the mean absolute error was 0.41 eV (46% of the mean size) in rev-vdW-DF2, 0.50 (55%) in r²SCAN+rVV10, 0.35 (39%) in optB88-vdW and 0.16 (18%) in RPBE. On average rev-vdW-DF2 put the 7 from the gas 0.56 eV (77%) too low, the 5 splittings on the surface 0.29 eV (31%) too low and the 3 recombinations 0.28 eV (22%) too high. In rev-vdW-DF2, 29 differences between them of over 0.2 eV (0.87 on average) were 58% off, and 86% had the right sign. So rev-vdW-DF2 missed our pass mark (0.2 eV and 25%, with differences under 50% off and 85% right in sign). RPBE met it. Trends between faces are barely tested. No measured case had a halogen, a precursor or a large ligand, or was on Mo or a silicide. That check is of clean faces. Among spectators only two values were checked, water's binding among O on Ru and CO's barrier to burning among O on Rh (with 0.44 of a layer, against the measured 0.5), and the mean absolute error was 0.18 eV (20% of the mean size) in rev-vdW-DF2, 0.33 (37%) in r²SCAN+rVV10, 0.18 (21%) in optB88-vdW and 0.27 (30%) in RPBE. These are too few for a pass."], "members": [{"member": "none", "rev-vdW-DF2": -0.06, "r²SCAN+rVV10": -0.08, "optB88-vdW": -0.08, "RPBE": 0.28}, {"member": "F*, 25 in the cell, or 16.3 a nm²", "note": "Its own record lists doubts. ", "r²SCAN+rVV10": 0.96, "optB88-vdW": 1.01, "RPBE": 1.67}]}]}